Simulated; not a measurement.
{"film": "Mo", "face": "Mo(110)", "precursor": "Mo(CH2CHCH2)4", "co_reactants": ["H2O2"], "about": "A calculated cycle of thermal atomic layer deposition (ALD), in growth on one face of the film itself, so it says nothing of nucleation on another material. Its values are calculated, and use a measurement only where they say so. The precursor and the process may never have been tried, and volatility wasn't calculated. * marks an adsorbed species, (g) a gas and (s) a solid. Formulas show which atoms are joined, and no multiple bonds.", "caveat": "In rev-vdW-DF2's tests of this slab with Cl, CO and an adatom, a finer k-mesh than the energies' moved an energy of adsorption by up to 0.03 eV (1.5%), a wider cell (where the site was the same) by 0.02 eV (0.8%), and more held layers by 0.02 eV (0.9%), where the percentages are of those energies' mean size.", "series": ["Thermal ALD on Mo(110) with H2O2, in which the metal's precursor changes", "Thermal ALD on Mo(110) from Mo(CH2CHCH2)4, in which the co-reactant changes", "Thermal ALD from Mo(CH2CHCH2)4 and H2O2, in which the film or its face changes"], "conditions": "Mo(CH2CHCH2)4 at 10 Pa for 2 s, then H2O2 at 100 Pa for 10 s, each followed by 5 s in vacuum.", "method": {"slab": "The slab was cut from the crystal at rev-vdW-DF2's lattice (a = 3.149 Å), and is 6.7 Å thick, with its lowest 50% of atoms held.", "dft": "Plane-wave PAW DFT in our DFT code. Each adsorbed fragment and each step was calculated alone on a slab about 11 to 14 Å wide. Learned potentials proposed poses and paths, and rev-vdW-DF2 gave the structures and the adsorbates' harmonic vibrations. r²SCAN+rVV10, optB88-vdW and RPBE are single points on those. optB88-vdW is close kin to rev-vdW-DF2, so their agreement shows little. RPBE has no dispersion, and can leave a molecule unbound on those structures, which acts as a false barrier to its landing, so its kinetics means little for bulky precursors.", "network": "The steps were listed by rule: the loss of each ligand, the scissions of small fragments, chosen transfers of H and of ligands, and the ways to volatile products. A step outside that list may be faster. A metal complex or silane that any of our cycles doses is taken only in the pose in which it lands, even where a step makes it on the face. Some have a form that is lower by 0.2 to about 2 eV, so such a step can be far too slow. A larger ligand breaks down only by the one or two routes that a rough search with the learned potential PET-MAD found easiest, and takes H in one order. That choice matters: for one Ru precursor, adding other cycles' carbon fragments cut the growth 7 to 600 times, and the precursor's own deposition thousands of times.", "rates": "Harmonic transition-state theory, on the adsorbates' own modes less a saddle's lowest, with those under 50 cm⁻¹ raised to that, and ideal gases with their full entropy. There's no tunnelling, and equivalent paths count once. Diffusion and a molecule's landing in its adsorbed state are assumed to have no barrier. An atom joins or leaves a solid, with no barrier, as a bare adatom. On a flat face a lone one usually lies well above the solid, so the last ligand may leave more easily at a real step or island. A metal atom can also do so with one of the face's O, as at a kink, and in a further run with one halogen. Either can give etching, which may or may not be real. Where DFT's layers of a compound film's own elements, or of Al or Zn, gather into islands, atoms also pass straight between those and the solids, which can speed etching as well as growth, though a step's values are a lone adatom's. Other atoms first have to leave theirs.", "simulation": "Our own mean-field rate equations, with 15 sites a nm² and nothing fitted to measurements, ran from the clean face for up to 100 cycles. Residues can go on building up for thousands, so even a growth that isn't marked as still changing may later fall, or stop. By-products never return, one with a metal, Si or B but no C or H leaves no faster than its vapour pressure in that functional allows (where it isn't also a reactant, and the calculated solids and 100 Pa of O2 can make it up; RPBE's is often many powers of ten above the others', and can give false etching), and the face keeps its structure. In a cycle, residues stay on top and block the face, and a solid that their chemical potentials favour is only noted. The precursor was also run by itself, on the steps that all its cycles on this face share, and once more with its metal's carbides, nitrides, oxides and phosphides free to grow and one atomic layer of the film within reach. Any carbon of its own can also become graphite, with no barrier, in a third such run, and in no other. In those three its own O, and its N except on a nitride, are crowded as its other fragments are. No other solid has a surface of its own, so the model can miss the growth of an oxide that ends a real window. The cycles ended sooner only where they repeated exactly, or were very slow to integrate. Any others are marked as still changing if their deposit varied by over 5% plus 0.005 atoms a nm² in the last 30, unless they swing. A swing's mean can depend on the time steps. Bare foreign adatoms that are under 1e-20 a site name no solid, unless the face also holds islands of them, or bare carbon chains.", "crowding": "A fragment's binding weakens as in DFT's layers of it, or of one with the same two or more atoms other than H, and steeply beyond the densest, which a small cell can make too sharp for a large ligand. Any other, and NH3, is raised by the layer's spreading pressure times its van der Waals footprint, and if it's volatile by at most its binding. Any attraction in DFT's layers is left out, unless single atoms gather into islands. A gas with a calculated vapour pressure counts as volatile above 1e-4 Pa, a sharp switch that can itself start or stop the growth. Only this cycle's own layers lend their curves, so another cycle on this face may crowd the same fragment differently. A molecule that may lie on top of the layer takes almost no room, so one that evaporates slowly can pile up past a layer. A metal complex's saddle is raised as its reactants are, and any other by the mean of its two sides. There are no hydrogen bonds between unlike species, so NH3 and H2O are hindered too much. In 5678 of our rev-vdW-DF2 calculations of a fragment or a saddle in a layer of another, made after this rule was chosen, the mean rise was 0.52 eV, and 0.80 eV by this rule, whose mean error was 0.50 eV (77% of the rises' mean size). 40% of those layers were of O, CO, Cl or F, and 75% on pure metals. A full layer can jam, since a step's products need their whole size in it, which can give a false lack of growth. Growth can be very sensitive to those sizes: making one residue 7% smaller cut one cycle's a hundredfold, and giving fragments that differ only in H their own sizes, in place of one, moved some onsets by over 200 K, in several functionals alike. The model also assumes that H crowds only H, that bare metal atoms crowd only each other, that a co-reactant's own O, N, halogen, Si, B, Al or Zn species crowd only each other (but for O beside a halide or oxide precursor), and that all the rest crowd each other. In DFT's layers those groups do crowd each other. The assumption stands in for a real layer's defects and for reactions on top of it, so the groups' amounts can add up to more than a real face holds. One further run has a single group. Where a layer was calculated in two cells, and its lone fragment binds more strongly in the wider one than in the narrower, that gain is left out, as is any smaller repulsion."}, "checks_against_measurements": ["This model missed our pass mark against published processes (70% of each outcome right, and temperatures within 50 K, better than guessing their median and 75% in order). So did an earlier version, whose cases guided its changes. It ran at its own doses, on flat faces, and is fitted to no case, but wasn't built blind to any. Growth counted, self-limited or not, at any temperature that the paper tried, unless one foreign solid stayed favoured. The figures are rev-vdW-DF2's. Its new cases are too few for a pass. Of 6 processes that grew the metal, it grew it in 3, but all of those are just old cases with one more dose. In 6 that grew an oxide or a nitride, it grew no metal, but nothing else either. For 7 precursors, its temperatures of decomposition were a mean 219 K from the published ones (42% of the absolute temperature; +162 K with its sign), or 120 K (23%; +40 K) if their carbon can become graphite, against 85 K for guessing their median. Many of the published ones are only upper bounds, and one is disputed. On the old cases, which are no test of the changes, it grew the metal in 19 of the 24 that did (RPBE in 4, and rev-vdW-DF2 in 2 if every adsorbate crowds every other), and wrongly in 3 of the 11 that didn't. It was off by 78 K (16%; +58 K) in 18 lowest reported temperatures of growth, against 47 K for guessing, and by 267 K (50%; +255 K) in 8 of decomposition, or 126 K (24%; +37 K) with graphite, against 86 K. Temperatures outside 50 to 650 °C count as those ends, and without graphite 9 of the 15 precursors didn't decompose below 650 °C. Most of the processes that grew the metal burn the ligands of Ru, Rh or Ir, and none confirms the model's growth from a chloride, or of a silicide or an aluminide.", "Against the tabulated enthalpies of 26 whole reactions of 12 precursors (halides, carbonyls and RuO₄), for each molecule of precursor, the mean absolute error was 1.57 eV (47% of the mean size) in rev-vdW-DF2, 1.59 (47%) in r²SCAN+rVV10, 1.94 (57%) in optB88-vdW and 1.76 (52%) in RPBE. Every one was too far uphill in every method, so the methods' spread doesn't show this error. VASP repeated three of them in all but RPBE, and was a further 0.05 to 0.36 eV uphill (2% to 13% of the error). In rev-vdW-DF2, 93 differences between them of over 0.3 eV (5.1 on average) were 15% off, and 95% had the right sign. So rev-vdW-DF2 missed our pass mark (0.5 eV and 15%). For 3 that burn two precursors' ligands, the mean absolute error was 5.53 eV (8.9% of the mean size) in rev-vdW-DF2, 4.46 (7.1%) in r²SCAN+rVV10, 5.67 (9.1%) in optB88-vdW and 4.88 (7.8%) in RPBE. So rev-vdW-DF2 missed our pass mark (the same).", "Against 15 barriers of small molecules on Ru, Rh, Ir and NiAl, derived from measurements (three are those of functionals that match molecular beams, one of them RPBE), the mean absolute error was 0.41 eV (46% of the mean size) in rev-vdW-DF2, 0.50 (55%) in r²SCAN+rVV10, 0.35 (39%) in optB88-vdW and 0.16 (18%) in RPBE. On average rev-vdW-DF2 put the 7 from the gas 0.56 eV (77%) too low, the 5 splittings on the surface 0.29 eV (31%) too low and the 3 recombinations 0.28 eV (22%) too high. In rev-vdW-DF2, 29 differences between them of over 0.2 eV (0.87 on average) were 58% off, and 86% had the right sign. So rev-vdW-DF2 missed our pass mark (0.2 eV and 25%, with differences under 50% off and 85% right in sign). RPBE met it. Trends between faces are barely tested. No measured case had a halogen, a precursor or a large ligand, or was on Mo or a silicide.", "Against 9 binding energies of H, O and small molecules on Ru, Rh and Ir, derived from measurements, the mean absolute error was 0.33 eV (29% of the mean size) in rev-vdW-DF2, 0.49 (43%) in r²SCAN+rVV10, 0.33 (29%) in optB88-vdW and 0.29 (25%) in RPBE. In rev-vdW-DF2, all of them were too strong. RPBE's error is mostly that of NH₃ and two alkanes, which it binds too weakly or not at all. In rev-vdW-DF2, 7 differences between them of over 0.2 eV (0.61 on average) were 25% off, and 100% had the right sign. So rev-vdW-DF2 missed our pass mark (0.2 eV and 25%, with differences under 50% off and 85% right in sign). Trends between faces are barely tested. No measured case had a halogen, a precursor or a large ligand, or was on Mo or a compound."], "this_network": {"fragments": 58, "steps": {"with a saddle": 103, "with no saddle on their lowest proposed path": 1, "with an estimated top": 9, "dropped, since a fragment of theirs falls apart by itself": 3, "left out for want of a value": 2}, "layers": 11, "left_out": ["Mo(CH2CHCH2)2* + H* → Mo(CH2CHCH2)* + CH3CHCH2*", "Mo(CH2CHCH2)2* + O* → Mo(CH2CHCH2)(CH2CHCH)* + OH*"]}, "how_steps_are_given": "Each functional's list is the reaction energy and the barrier (electronic, in eV), and log10 of the rate constant per second at 200, 300 and 400 °C. All are for the bare face, and count from reactants that lie apart, so crowding changes them. A rate is the constant times each reactant's coverage, and a landing's is for one site at its dose's pressure. The bonds and the prefactor are rev-vdW-DF2's, and the prefactor goes with the electronic barrier at 300 °C. The lists of fastest steps rank only scissions, chosen transfers and desorption, and not additions or most other reverse steps, which may be faster.", "cycle": {"simulation": "rev-vdW-DF2's at 400 °C", "outcome": "self-limited growth", "its last cycle's balance for each Mo atom, to two figures, without traces but with side reactions, which an endless supply of gas can make huge": "Mo(CH2CHCH2)4(g) + 350 H2O2(g) → Mo(s) + 12 CO2(g) + 0.18 CO(g) + 300 H2(g) + 310 O2(g) + 62 H2O(g)", "route": "One closed route along that cycle's net flows, for one unit of Mo. Others run beside it, so its net reaction needn't be the balance.", "net": {"reaction": "Mo(CH2CHCH2)4(g) + 12 H2O2(g) → Mo(s) + 12 CO2(g) + 22 H2(g)", "electronic energy, and free energy at 200, 300 and 400 °C with each gas at 1 bar, in eV": {"rev-vdW-DF2": [-30.92, -47.07, -49.57, -52.1], "r²SCAN+rVV10": [-30.51, -46.66, -49.16, -51.69], "optB88-vdW": [-31.52, -47.66, -50.16, -52.69], "RPBE": [-33.18, -49.33, -51.83, -54.36]}, "agreement": "The functionals agree on the sign at 300 °C, where they differ by up to 2.67 eV, or 5% of its mean size.", "by_other_methods": {"about": "Enthalpy at 298 K, partly from measurement. The gases and the solid's free atoms are in each method, in Gaussians, with rev-vdW-DF2's vibrations. The atoms condense by their elements' measured enthalpies of sublimation (CRC Handbook, 2000), and a compound forms from its elements in rev-vdW-DF2. It has no spin–orbit coupling, whose lowering of a heavy atom would put deposition further downhill. No rate or simulation uses it. Against the tabulated enthalpies of 12 reductions of gaseous halides and oxides by H₂, the mean absolute error was 0.46 eV (20% of the mean size) in ωB97M-V, 0.55 (23%) in ωB97M(2) and 0.35 (15%) in CCSD(T). So ωB97M-V missed our pass mark (0.5 eV and 15%). On the 26 reactions by which the slabs' methods were checked, the mean absolute error was 0.72 eV (21% of the mean size) in ωB97M-V, 0.85 (25%) in ωB97M(2) and 0.32 (9.4%) in CCSD(T). On the 3 that burn ligands, the mean absolute error was 1.68 eV (2.7% of the mean size) in ωB97M-V, 1.68 (2.7%) in ωB97M(2) and 0.32 (2.1%) in CCSD(T) (on the 1 that gave a value). No scored case had Rh or Ir.", "enthalpy_at_25_°C_eV": {"CCSD(T)": -35.03, "ωB97M-V": -34.79, "ωB97M(2)": -35.26}}}, "doses": [{"dose": "Mo(CH2CHCH2)4", "sum": "Mo(CH2CHCH2)4(g) → Mo(s) + 10 H2(g) + 6 C2*", "steps": [{"step": "Mo(CH2CHCH2)4(g) → Mo(CH2CHCH2)4*", "rev-vdW-DF2": [-2.42, 0.0, 3.7, 3.7, 3.6], "r²SCAN+rVV10": [-2.95, 0.0, 3.7, 3.7, 3.6], "optB88-vdW": [-2.16, 0.0, 3.7, 3.7, 3.6], "RPBE": [-0.26, 0.0, 3.7, 3.7, 3.6]}, {"step": "Mo(CH2CHCH2)4* → Mo(CH2CHCH2)3(CH2CHCH)* + H*", "rev-vdW-DF2": [-4.42, 0.53, 7.9, 8.7, 9.4], "r²SCAN+rVV10": [-4.67, 0.66, 6.5, 7.6, 8.4], "optB88-vdW": [-4.1, 0.61, 7.1, 8.1, 8.8], "RPBE": [-3.17, 0.92, 3.7, 5.3, 6.4], "bonds_at_the_saddle": "C–H 1.31 Å", "log10_prefactor": 13.4}, {"step": "Mo(CH2CHCH2)3(CH2CHCH)* → Mo(CH2CHCH2)3* + CH2CHCH*", "note": "Its top isn't a converged saddle, but is held where a learned potential's was.", "rev-vdW-DF2": [-0.34, 1.57, -2.0, 0.9, 3.0], "r²SCAN+rVV10": [-0.36, 1.68, -3.2, 0.0, 2.2], "optB88-vdW": [-0.35, 1.44, -0.6, 2.1, 4.0], "RPBE": [-0.66, 1.12, 2.8, 4.9, 6.4], "log10_prefactor": 14.7}, {"step": "Mo(CH2CHCH2)3* → Mo(CH2CHCH2)2* + CH2CHCH2*", "rev-vdW-DF2": [-1.26, 0.07, 12.2, 12.3, 12.4], "r²SCAN+rVV10": [-1.43, 0.07, 12.2, 12.3, 12.4], "optB88-vdW": [-1.13, 0.08, 12.1, 12.2, 12.3], "RPBE": [-1.07, 0.09, 12.0, 12.1, 12.2], "bonds_at_the_saddle": "Mo–C 2.65 Å", "log10_prefactor": 12.9}, {"step": "Mo(CH2CHCH2)2* → Mo(CH2CHCH2)(CH2CHCH)* + H*", "rev-vdW-DF2": [-0.03, 0.62, 7.9, 8.9, 9.6], "r²SCAN+rVV10": [-0.04, 0.68, 7.3, 8.4, 9.1], "optB88-vdW": [-0.09, 0.65, 7.6, 8.7, 9.4], "RPBE": [-0.26, 0.66, 7.5, 8.6, 9.3], "bonds_at_the_saddle": "C–H 1.68 Å", "log10_prefactor": 14.3}, {"step": "Mo(CH2CHCH2)(CH2CHCH)* → Mo(CH2CHCH2)* + CH2CHCH*", "rev-vdW-DF2": [-0.05, 0.9, 3.7, 5.3, 6.4], "r²SCAN+rVV10": [-0.03, 0.95, 3.2, 4.9, 6.1], "optB88-vdW": [-0.02, 0.9, 3.7, 5.3, 6.4], "RPBE": [0.09, 1.02, 2.5, 4.3, 5.6], "bonds_at_the_saddle": "Mo–C 3.18 Å", "log10_prefactor": 13.2}, {"step": "CH2CHCH2* → CH2CHCH* + H*", "times": "2", "rev-vdW-DF2": [-0.37, 0.53, 9.2, 10.0, 10.6], "r²SCAN+rVV10": [-0.41, 0.58, 8.7, 9.6, 10.3], "optB88-vdW": [-0.37, 0.54, 9.1, 9.9, 10.5], "RPBE": [-0.35, 0.57, 8.9, 9.7, 10.4], "bonds_at_the_saddle": "C–H 1.76 Å", "log10_prefactor": 14.7}, {"step": "CH2CHCH* → CHCHCH* + H*", "times": "4", "rev-vdW-DF2": [-0.43, 0.39, 10.3, 10.8, 11.2], "r²SCAN+rVV10": [-0.51, 0.4, 10.2, 10.7, 11.1], "optB88-vdW": [-0.37, 0.41, 10.0, 10.6, 11.0], "RPBE": [-0.35, 0.4, 10.1, 10.7, 11.1], "bonds_at_the_saddle": "C–H 1.53 Å", "log10_prefactor": 14.2}, {"step": "CHCHCH* → C2H2* + CH*", "times": "4", "rev-vdW-DF2": [-1.16, 0.17, 11.2, 11.5, 11.7], "r²SCAN+rVV10": [-1.32, 0.15, 11.5, 11.8, 11.9], "optB88-vdW": [-1.18, 0.18, 11.1, 11.5, 11.7], "RPBE": [-1.22, 0.16, 11.4, 11.6, 11.9], "bonds_at_the_saddle": "C–C 1.84 Å", "log10_prefactor": 13.1}, {"step": "C2H2* → CHC* + H*", "times": "4", "rev-vdW-DF2": [-0.03, 1.07, 3.5, 5.3, 6.5], "r²SCAN+rVV10": [-0.08, 1.12, 3.0, 4.8, 6.1], "optB88-vdW": [-0.01, 1.1, 3.2, 5.0, 6.3], "RPBE": [0.01, 1.12, 3.0, 4.9, 6.2], "bonds_at_the_saddle": "C–H 1.69 Å", "log10_prefactor": 14.7}, {"step": "CHC* → C2* + H*", "times": "4", "rev-vdW-DF2": [-0.15, 1.0, 3.8, 5.5, 6.6], "r²SCAN+rVV10": [-0.21, 1.02, 3.6, 5.3, 6.5], "optB88-vdW": [-0.14, 1.05, 3.3, 5.1, 6.3], "RPBE": [-0.1, 1.05, 3.3, 5.0, 6.3], "bonds_at_the_saddle": "C–H 1.39 Å", "log10_prefactor": 14.3}, {"step": "CH* → C* + H*", "times": "4", "rev-vdW-DF2": [-0.01, 1.11, 2.3, 4.2, 5.5], "r²SCAN+rVV10": [-0.03, 1.18, 1.5, 3.5, 4.9], "optB88-vdW": [0.04, 1.17, 1.6, 3.6, 5.0], "RPBE": [0.16, 1.24, 0.9, 3.0, 4.5], "bonds_at_the_saddle": "C–H 1.53 Å", "log10_prefactor": 13.9}, {"step": "2 C* → C2*", "times": "2", "rev-vdW-DF2": [-0.13, 1.65, -4.3, -1.3, 0.9], "r²SCAN+rVV10": [-0.1, 1.72, -5.0, -1.9, 0.4], "optB88-vdW": [-0.21, 1.57, -3.5, -0.6, 1.4], "RPBE": [-0.35, 1.39, -1.5, 1.1, 2.8], "bonds_at_the_saddle": "C–C 2.06 Å", "log10_prefactor": 13.2}, {"step": "2 H* → H2*, with no saddle by assumption", "times": "10", "note": "Many starts of H2* fell apart as they relaxed on the learned potential PET-MAD, so the simulation lets it split and rejoin with no saddle, beside any path that has one. DFT didn't test that.", "reaction_energy_eV": {"rev-vdW-DF2": 1.01, "r²SCAN+rVV10": 1.13, "optB88-vdW": 0.99, "RPBE": 0.95}}, {"step": "H2* → H2(g)", "times": "10", "rev-vdW-DF2": [0.4, 0.4, 10.5, 11.1, 11.6], "r²SCAN+rVV10": [0.49, 0.49, 9.5, 10.3, 10.9], "optB88-vdW": [0.35, 0.35, 11.0, 11.6, 11.9], "RPBE": [0.21, 0.21, 12.6, 12.8, 13.0], "log10_prefactor": 14.7}, {"step": "MoO(CH2CHCH2)* → MoO* + CH2CHCH2*", "note": "Its lowest proposed path had no saddle. Any further barrier is the height of a pose on that path over the lowest one.", "rev-vdW-DF2": [0.42, 1.17, -0.1, 2.1, 3.6], "r²SCAN+rVV10": [0.42, 1.26, -1.0, 1.3, 3.0], "optB88-vdW": [0.45, 1.18, -0.2, 2.0, 3.5], "RPBE": [0.53, 1.29, -1.3, 1.1, 2.8], "log10_prefactor": 12.4}, {"step": "MoO* → Mo(s) + O*, as at a kink, with no saddle by assumption", "reaction_energy_eV": {"rev-vdW-DF2": -1.58, "r²SCAN+rVV10": -1.63, "optB88-vdW": -1.51, "RPBE": -1.52}}, {"step": "Mo(CH2CHCH2)* + O* → MoO(CH2CHCH2)*", "rev-vdW-DF2": [-0.08, 0.78, 4.7, 6.2, 7.3], "r²SCAN+rVV10": [-0.11, 0.81, 4.4, 6.0, 7.1], "optB88-vdW": [-0.12, 0.72, 5.4, 6.8, 7.8], "RPBE": [-0.2, 0.62, 6.5, 7.7, 8.6], "bonds_at_the_saddle": "Mo–O 2.81 Å", "log10_prefactor": 13.1}]}, {"dose": "H2O2", "sum": "12 H2O2(g) + 6 C2* → 12 CO2(g) + 12 H2(g)", "steps": [{"step": "H2O2(g) → 2 OH*", "times": "12", "note": "No minimum was found for H2O2*, whose pieces stand for it.", "rev-vdW-DF2": [-6.26, 0.0, 5.1, 5.1, 5.1], "r²SCAN+rVV10": [-6.75, 0.0, 5.1, 5.1, 5.1], "optB88-vdW": [-6.33, 0.0, 5.1, 5.1, 5.1], "RPBE": [-5.25, 0.0, 5.1, 5.1, 5.1]}, {"step": "OH* → H* + O*", "times": "24", "rev-vdW-DF2": [-1.12, 0.65, 8.0, 8.9, 9.6], "r²SCAN+rVV10": [-1.17, 0.69, 7.6, 8.6, 9.3], "optB88-vdW": [-1.12, 0.7, 7.4, 8.5, 9.2], "RPBE": [-1.11, 0.64, 8.1, 9.0, 9.7], "bonds_at_the_saddle": "O–H 1.16 Å", "log10_prefactor": 14.6}, {"step": "C2* + O* → CCO*", "times": "6", "rev-vdW-DF2": [2.17, 2.7, -15.2, -10.2, -6.7], "r²SCAN+rVV10": [2.36, 2.87, -17.0, -11.7, -8.0], "optB88-vdW": [2.22, 2.74, -15.7, -10.6, -7.0], "RPBE": [1.98, 2.7, -15.2, -10.2, -6.7], "bonds_at_the_saddle": "C–O 1.58 Å", "log10_prefactor": 13.5}, {"step": "CCO* → CO* + C*", "times": "6", "rev-vdW-DF2": [-0.3, 0.84, 4.9, 6.4, 7.5], "r²SCAN+rVV10": [-0.37, 0.89, 4.4, 6.1, 7.2], "optB88-vdW": [-0.3, 0.79, 5.4, 6.9, 7.9], "RPBE": [-0.23, 0.64, 7.0, 8.2, 9.1], "bonds_at_the_saddle": "C–C 1.78 Å", "log10_prefactor": 13.9}, {"step": "C* + O* → CO*", "times": "6", "rev-vdW-DF2": [1.73, 2.56, -13.8, -9.0, -5.7], "r²SCAN+rVV10": [1.88, 2.79, -16.1, -11.0, -7.4], "optB88-vdW": [1.71, 2.54, -13.5, -8.8, -5.5], "RPBE": [1.4, 2.42, -12.3, -7.8, -4.7], "bonds_at_the_saddle": "C–O 1.88 Å", "log10_prefactor": 13.5}, {"step": "CO* + O* → CO2*", "times": "12", "rev-vdW-DF2": [1.47, 1.74, -5.9, -2.7, -0.4], "r²SCAN+rVV10": [1.56, 1.86, -7.2, -3.8, -1.3], "optB88-vdW": [1.51, 1.76, -6.1, -2.8, -0.5], "RPBE": [1.58, 1.77, -6.2, -2.9, -0.6], "bonds_at_the_saddle": "C–O 1.66 Å", "log10_prefactor": 12.6}, {"step": "CO2* → CO2(g)", "times": "12", "rev-vdW-DF2": [1.55, 1.55, 0.1, 3.0, 5.0], "r²SCAN+rVV10": [1.77, 1.77, -2.2, 1.0, 3.3], "optB88-vdW": [1.54, 1.54, 0.2, 3.1, 5.1], "RPBE": [0.58, 0.58, 10.5, 11.6, 12.3], "log10_prefactor": 16.7}, {"step": "2 H* → H2*, with no saddle by assumption", "times": "12", "values": "as above"}, {"step": "H2* → H2(g)", "times": "12", "values": "as above"}]}]}, "competing_reactions": {"fastest_steps_of_each_reactant_and_ligand": {"Mo(CH2CHCH2)4*": [{"step": "Mo(CH2CHCH2)4* → Mo(CH2CHCH2)3(CH2CHCH)* + H*", "values": "as above"}, {"step": "Mo(CH2CHCH2)4* → Mo(CH2CHCH2)3* + CH2CHCH2*", "rev-vdW-DF2": [-4.38, 0.66, 5.3, 6.6, 7.6], "r²SCAN+rVV10": [-4.62, 0.64, 5.5, 6.8, 7.8], "optB88-vdW": [-4.08, 0.55, 6.5, 7.6, 8.4], "RPBE": [-3.48, 0.44, 7.7, 8.6, 9.3], "bonds_at_the_saddle": "Mo–C 2.67 Å", "log10_prefactor": 12.5}, {"step": "Mo(CH2CHCH2)4* + O* → Mo(CH2CHCH2)3(CH2CHCH)* + OH*", "rev-vdW-DF2": [-3.3, 1.22, -0.8, 1.5, 3.0], "r²SCAN+rVV10": [-3.5, 1.38, -2.5, 0.0, 1.8], "optB88-vdW": [-2.99, 1.28, -1.4, 0.9, 2.6], "RPBE": [-2.06, 1.51, -3.8, -1.1, 0.9], "bonds_at_the_saddle": "C–H 1.53 Å, H–O 1.24 Å", "log10_prefactor": 12.2}, {"step": "Mo(CH2CHCH2)4* → Mo(CH2CHCH2)4(g)", "rev-vdW-DF2": [2.42, 2.42, -12.2, -7.2, -3.6], "r²SCAN+rVV10": [2.95, 2.95, -17.9, -11.8, -7.6], "optB88-vdW": [2.16, 2.16, -9.5, -4.9, -1.7], "RPBE": [0.26, 0.26, 10.7, 11.8, 12.5], "log10_prefactor": 14.1}], "CH2CHCH2*": [{"step": "CH2CHCH2* → CH2CHCH* + H*", "values": "as above"}, {"step": "CH2CHCH2* + O* → CH2CHCH* + OH*", "rev-vdW-DF2": [0.74, 1.36, -0.3, 2.0, 3.7], "r²SCAN+rVV10": [0.76, 1.41, -0.9, 1.5, 3.3], "optB88-vdW": [0.75, 1.43, -1.1, 1.4, 3.2], "RPBE": [0.76, 1.41, -0.9, 1.6, 3.3], "bonds_at_the_saddle": "C–H 1.55 Å, H–O 1.22 Å", "log10_prefactor": 14.0}]}, "the_precursor_alone": {"about": "One dose and purge of the precursor on the clean face at 400 °C, in rev-vdW-DF2's simulation.", "gases_given_off_less_taken_up_per_nm2": {"H2(g)": 12, "Mo(CH2CHCH2)4(g)": -1.2}, "left_on_each_nm2": {"C2*": 6.6, "C*": 0.89}, "one_of_its_routes": "Mo(CH2CHCH2)4(g) → Mo(s) + 10 H2(g) + 6 C2*", "steps": [{"step": "Mo(CH2CHCH2)4(g) → Mo(CH2CHCH2)4*", "values": "as above"}, {"step": "Mo(CH2CHCH2)4* → Mo(CH2CHCH2)3(CH2CHCH)* + H*", "values": "as above"}, {"step": "Mo(CH2CHCH2)3(CH2CHCH)* → Mo(CH2CHCH2)3* + CH2CHCH*", "values": "as above"}, {"step": "Mo(CH2CHCH2)3* → Mo(CH2CHCH2)2* + CH2CHCH2*", "values": "as above"}, {"step": "Mo(CH2CHCH2)2* → Mo(CH2CHCH2)(CH2CHCH)* + H*", "values": "as above"}, {"step": "Mo(CH2CHCH2)(CH2CHCH)* → Mo(CH2CHCH2)* + CH2CHCH*", "values": "as above"}, {"step": "Mo(CH2CHCH2)* → Mo* + CH2CHCH2*", "rev-vdW-DF2": [-0.13, 0.54, 6.8, 7.8, 8.5], "r²SCAN+rVV10": [-0.14, 0.53, 6.8, 7.8, 8.5], "optB88-vdW": [-0.15, 0.51, 7.0, 8.0, 8.6], "RPBE": [-0.2, 0.51, 7.0, 8.0, 8.6], "bonds_at_the_saddle": "Mo–C 3.01 Å", "log10_prefactor": 12.5}, {"step": "CH2CHCH2* → CH2CHCH* + H*", "times": "2", "values": "as above"}, {"step": "CH2CHCH* → CHCHCH* + H*", "times": "4", "values": "as above"}, {"step": "CHCHCH* → C2H2* + CH*", "times": "4", "values": "as above"}, {"step": "C2H2* → CHC* + H*", "times": "4", "values": "as above"}, {"step": "CHC* → C2* + H*", "times": "4", "values": "as above"}, {"step": "CH* → C* + H*", "times": "4", "values": "as above"}, {"step": "2 C* → C2*", "times": "2", "values": "as above"}, {"step": "2 H* → H2*, with no saddle by assumption", "times": "10", "values": "as above"}, {"step": "H2* → H2(g)", "times": "10", "values": "as above"}, {"step": "Mo* → Mo(s)", "reaction_energy_eV": {"rev-vdW-DF2": -1.12, "r²SCAN+rVV10": -1.18, "optB88-vdW": -1.03, "RPBE": -0.99}}]}, "by_thermodynamics": {"about": "Each reactant's most favourable overall reaction by itself or with the film, whatever its rate, among the calculated solids and this network's gases, by rev-vdW-DF2's free energy at 300 °C.", "Mo(CH2CHCH2)4": {"reaction": "23 Mo(s) + Mo(CH2CHCH2)4(g) → 12 Mo2C(s) + 10 H2(g)", "electronic energy, and free energy at 200, 300 and 400 °C with each gas at 1 bar, in eV": {"rev-vdW-DF2": [-7.78, -15.34, -16.41, -17.52], "r²SCAN+rVV10": [-6.24, -13.8, -14.87, -15.99], "optB88-vdW": [-7.06, -14.62, -15.69, -16.8], "RPBE": [-4.87, -12.42, -13.49, -14.61]}, "agreement": "The functionals agree on the sign at 300 °C, where they differ by up to 2.92 eV, or 19% of its mean size."}, "H2O2": {"reaction": "Mo(s) + H2O2(g) → MoO2(s) + H2(g)", "electronic energy, and free energy at 200, 300 and 400 °C with each gas at 1 bar, in eV": {"rev-vdW-DF2": [-4.86, -4.71, -4.64, -4.57], "r²SCAN+rVV10": [-5.14, -4.99, -4.92, -4.85], "optB88-vdW": [-5.19, -5.03, -4.96, -4.9], "RPBE": [-3.96, -3.8, -3.73, -3.66]}, "agreement": "The functionals agree on the sign at 300 °C, where they differ by up to 1.23 eV, or 27% of its mean size."}}, "decomposition_in_the_gas": {"method": "Single points in Gaussian bases in our DFT code, on PBE0-D3(BJ) structures, for the single steps that a search with the learned potential OrbMol-v2 found likeliest. Saddles have transition-state theory's rates, and bonds that break without one a ceiling, from rejoining at every collision. The rates are for 10 Pa of the vapour in 100 Pa of N2, and are forward ones alone, so less is lost where the products rejoin. Surfaces, chains and routes of several steps aren't counted, and can be far faster. Against 5 measured rates of silanes' and aluminium alkyls' eliminations at high pressure, the rates were off by a mean factor of 18.1 in ωB97M-V, 19.8 in PBE0-D3(BJ) and 86.0 in r²SCAN-D4. As free-energy barriers, in ωB97M-V, 8 differences between them of over 0.2 eV (0.68 on average) were 29% off, and 100% had the right sign. So ωB97M-V missed our pass mark (tenfold, with differences under 50% off and 85% right in sign). No transition metal's rate was checked, nor the slowing at low pressure. These rates aren't in the simulation.", "Mo(CH2CHCH2)4": {"fastest_at_400_°C": "Mo(CH2CHCH2)4 → Mo(CH2CHCH2)3 + CH2CHCH2", "doubts": ["Some of these results are doubtful; see the notes after them."], "log10 of a ceiling on the calculated channels' forward rate per second at 200, 300 and 400 °C": {"ωB97M-V": [0.5, 4.2, 6.1], "PBE0-D3(BJ)": [1.8, 5.1, 6.3], "r²SCAN-D4": [3.1, 5.7, 6.5], "ωB97M(2)": [-4.4, 0.2, 3.4], "CCSD(T)": [-3.0, 1.3, 4.3]}, "notes_on_the_results": {"doubts": ["ωB97M-V's energy of Mo(CH2CHCH2)4 → Mo(CH2CHCH2)3 + CH2CHCH2 is 32 kJ/mol below CCSD(T)'s 255 (both electronic), so the main value is unsure.", "The energy of Mo(CH2CHCH2)4 → Mo(CH2CHCH2)3 + CH2CHCH2 by ωB97M(2) lies 44 kJ/mol outside the other functionals' 199 to 223 (all electronic). Either side may be wrong."]}}, "H2O2": {"fastest_at_400_°C": "H2O2 → 2 OH", "doubts": ["The total lacks H2O2 → H2 + O2, which has no rate but may be faster."], "log10 of a ceiling on the calculated channels' forward rate per second at 200, 300 and 400 °C": {"ωB97M-V": [-11.9, -8.1, -5.5], "PBE0-D3(BJ)": [-11.1, -7.5, -4.9], "r²SCAN-D4": [-10.5, -7.0, -4.5], "ωB97M(2)": [-12.1, -8.3, -5.6], "CCSD(T)": [-11.5, -7.8, -5.2]}}}}, "simulated_growth": {"about": "Simulated every 25 °C. Growth is the metal's atoms a nm² in the last cycle, and counts from 0.15. It's unlimited, as in chemical vapour deposition, if it's over 30 or if a dose of the precursor by itself still deposits over a quarter as much after 200 to 1,900 s of it, on the shared steps, which lack any traps or routes that this cycle's add. That deposit may then still be changing, by tenfold or more. What one reactant deposits otherwise is named at about that share, and etching is a net loss of the metal. Such rates assume an endless supply of gas. Self-limited growth needn't be saturated, since the cycle may clear the residues that stop a reactant by itself. A window is where growth is self-limited, the metal's share of the deposit is within 9 at.% of the film's, the precursor doesn't go on depositing with its residues, and no foreign solid is named. One is named only if it's favoured at the end of every dose (in unlimited growth, of the precursor's), among the elements and the incomplete set of compounds, nearly all binary, that were calculated. The face also has to hold over one atom a nm² of each of its foreign elements, even if only in whole ligands, so a solid may be favoured within a window too. Of several, the one that gains most for each of its atoms is named, though another may be more stable. All four functionals put every checked deposition from a halide, a carbonyl or RuO4 too far uphill, by about half of its enthalpy's mean size, so a lack of growth, or etching, may be false even where they agree.", "doubt": "As the precursor lands, a ligand already lets go of much of its hold on the metal, so its binding includes that, and its first barriers aren't those of the whole molecule. Whether a search finds such a form is partly chance, and can make similar precursors' binding differ by over 2 eV. The precursor's carbon has no sink in the model's main runs, so any that stays shuts the face, and limits the growth by assumption. A lack of deposition by the precursor alone, or a window's upper end, is therefore no sign that it's stable. In the other limit, if its carbon can also become graphite with no barrier, which may be too easy, the precursor alone first goes on depositing at 225 °C in rev-vdW-DF2. Only bare C atoms and chains become graphite, so any other fragments can jam the face, and delay that by over 100 K. Near or below the simulated amounts of O*, DFT's layers rebuild the face or react, so their saturation is unsure, and a real face may go on reacting. Whether rev-vdW-DF2 has a window rests on which adsorbates are assumed to crowd each other.", "rev-vdW-DF2": {"outcomes": {"50 to 375 °C": "no growth of Mo, with solid MoO2 favoured", "400 to 650 °C": "self-limited growth"}, "°C": [100, 150, 200, 250, 300, 350, 400], "Mo in a cycle": [0, 0, 0, 0, 0, 0, 1.2], "Mo from the precursor alone, with no sink for its carbon": [0, 0, 0, 0, 0, 0, 0], "Mo from the precursor alone, if its residues can form solids, and its carbon graphite, with no barrier": [0, 0, 0.084, 1.9, 22, 280, 2600], "earlier_cycles_that_did_grow_where_the_last_doesn't,_if_ten_or_more": {"275 °C": 12, "300 °C": 12, "325 °C": 13, "350 °C": 14, "375 °C": 20}, "C left in broken ligands by its first dose": [3.5, 3.6, 4.3, 13, 14, 14, 14], "at_375_°C_where_the_cycles_give_no_growth": {"left_on_each_nm2": {"O*": 16, "MoO(CH2CHCH2)*": 2.9}}}, "r²SCAN+rVV10": {"outcomes": {"50 to 425 °C": "no growth of Mo, with solid MoO2 favoured", "450 to 650 °C": "self-limited growth"}, "°C": [100, 150, 200, 250, 300, 350, 400], "Mo in a cycle": [0, 0, 0, 0, 0, 0, 0], "Mo from the precursor alone, with no sink for its carbon": [0, 0, 0.027, 0, 0, 0, 0], "Mo from the precursor alone, if its residues can form solids, and its carbon graphite, with no barrier": [0, 0, 0.06, 0.4, 4.0, 46, 490], "earlier_cycles_that_did_grow_where_the_last_doesn't,_if_ten_or_more": {"300 °C": 12, "325 °C": 12, "350 °C": 13, "375 °C": 14, "400 °C": 16}, "C left in broken ligands by its first dose": [3.8, 4.1, 4.9, 7.4, 14, 14, 14], "at_400_°C_where_the_cycles_give_no_growth": {"left_on_each_nm2": {"O*": 15, "MoO(CH2CHCH2)*": 2.9}}}, "optB88-vdW": {"outcomes": {"50 to 375 °C": "no growth of Mo, with solid MoO2 favoured", "400 to 650 °C": "self-limited growth"}, "°C": [100, 150, 200, 250, 300, 350, 400], "Mo in a cycle": [0, 0, 0, 0, 0, 0, 0.88], "Mo from the precursor alone, with no sink for its carbon": [0.0094, 0, 0, 0, 0, 0, 0], "Mo from the precursor alone, if its residues can form solids, and its carbon graphite, with no barrier": [0.022, 0.072, 1.7, 22, 380, 4200, 31000], "earlier_cycles_that_did_grow_where_the_last_doesn't,_if_ten_or_more": {"375 °C": 10}, "C left in broken ligands by its first dose": [4.6, 5.9, 12, 13, 14, 14, 14], "at_375_°C_where_the_cycles_give_no_growth": {"left_on_each_nm2": {"O*": 16, "MoO(CH2CHCH2)*": 2.9}}}, "RPBE": {"outcomes": {"50 to 325 °C": "no growth of Mo, with solid Mo4O11 favoured", "350 to 650 °C": "self-limited growth"}, "°C": [100, 150, 200, 250, 300, 350, 400], "Mo in a cycle": [0, 0, 0, 0, 0, 0.52, 0.92], "Mo from the precursor alone, with no sink for its carbon": [0, 0, 0, 0, 0, 0, 0], "Mo from the precursor alone, if its residues can form solids, and its carbon graphite, with no barrier": [0.081, 0.13, 0.21, 0.32, 0.45, 0.63, 0.85], "still_changing_in_the_last_cycle": "350 °C", "earlier_cycles_that_did_grow_where_the_last_doesn't,_if_ten_or_more": {"300 °C": 27, "325 °C": 56}, "C left in broken ligands by its first dose": [7.8, 7.1, 7.8, 9.0, 11, 11, 11], "at_325_°C_where_the_cycles_give_no_growth": {"left_on_each_nm2": {"O*": 14, "MoO(CH2CHCH2)*": 2.9}}}, "rev-vdW-DF2, if every adsorbate crowds every other": {"50 to 650 °C": "no growth of Mo, with solid MoO2 favoured"}}, "one_simulated_cycle": {"about": "Cycle 21 of rev-vdW-DF2's simulation at 400 °C, on each nm². Only the largest amounts are given.", "doses": [{"dose": "Mo(CH2CHCH2)4", "gases_given_off_less_taken_up": {"H2(g)": 12, "Mo(CH2CHCH2)4(g)": -1.2, "CO2(g)": 0.46, "CO(g)": 0.21}, "left_after_its_purge": {"O*": 14, "C2*": 6.0, "C*": 1.4, "MoO(CH2CHCH2)*": 0.069}}, {"dose": "H2O2", "gases_given_off_less_taken_up": {"H2O2(g)": -410, "O2(g)": 360, "H2(g)": 340, "H2O(g)": 73, "CO2(g)": 13}, "left_after_its_purge": {"O*": 15, "MoO(CH2CHCH2)*": 0.069}}]}, "simulated_window_up_to_400_°C": {"rev-vdW-DF2": "400 °C", "r²SCAN+rVV10": "none", "optB88-vdW": "400 °C", "RPBE": "350 to 400 °C", "agreement": "The functionals disagree on whether there is one.", "rev-vdW-DF2, if every adsorbate crowds every other": "none", "rev-vdW-DF2, if the steps whose tops weren't found have no barrier": "400 °C", "what the precursor's own deposition leaves of each window if its carbon can also become graphite with no barrier": {"rev-vdW-DF2": "none", "optB88-vdW": "none", "RPBE": "none"}, "caveat": "Within rev-vdW-DF2's window, a long dose of the precursor by itself favours solid C. It might go on decomposing on that solid, which the model can't show, so a real window may end far lower.", "solids_within_a_cycle": "At 400 °C rev-vdW-DF2 favours solid C after Mo(CH2CHCH2)4, by 0.46 eV an atom; and MoO2 after H2O2, by 1.44 eV an atom. The model keeps such atoms on top, for another dose to remove, so a real film may be less pure, or that solid."}}